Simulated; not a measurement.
{"formula": "La2O2Te", "space_group": "I4/mmm", "property": "point defect", "of": {"defect": "Mg on La's site"}, "method": {"name": "r²SCAN supercell at one k-point, searched from several starting structures in PBEsol, corrected for its size, and set against HSE06's band edges", "program": "VASP 6.6.1, with our DFT code for the band edges and the permittivity, and pydefect 0.10.1 for the correction", "known_error": "Twenty-four acceptors' levels were 0.26 eV from measured ones on average, and mostly too deep; formation energies were 0.5 eV off for Schottky and Frenkel pairs, nearly all in halides, and a like calculation of neutral oxygen vacancies was 0.8 eV off."}, "notes": ["Charges from +1 to −1 were calculated, in a supercell of 60 atoms whose images lie 11.7 Å apart. There, at one mean-value k-point, away from Γ, VASP relaxed seven defect structures with PBEsol, and then, with r²SCAN, the best at each charge that the defect held. A relaxation stops, often at its first step in the second functional, once it is predicted to gain under 4 meV more in the first or 8 meV in the second, and that gain is counted. One that runs out of steps may have up to 50 meV left. The size correction (after Kumagai and Oba) uses a static permittivity of 16 to 24 by axis.", "Places off the site weren't searched at a charge of −1, and so small an ion may lie lower at one. Only the nearest neighbours are listed, so longer bonds may be left out. HSE06 often makes so wide a gap too narrow, by a few tenths of an eV or, in the widest, by over 2 eV, so levels may lie further from one edge or both than is given, and one just inside the true gap may be missed. The edges' error also passes into the formation energies of charged states, and of those with a shallow or localised carrier.", "The remaining notes are on the crystal's structure and ground state.", "The gap in r²SCAN is typically 20 to 30% too narrow, by our tests.", "With spin–orbit coupling a gap in r²SCAN is usually too narrow, so it needn't be nearer the real one than the gap without."], "caution": "Some of these results are doubtful; see the notes after them.", "structure": {"cell": {"a": 4.131, "c": 13.159}, "sites": [["La", "4e", 0, 0, 0.3409], ["O", "4d", 0, 0.5, 0.25], ["Te", "2a", 0, 0, 0]], "relaxed_in": "r²SCAN", "starting_structure": "a measured one from the Crystallography Open Database"}, "values": {"host_band_gap_eV": 2.78, "stable_charges": [0, -1], "transition_levels": [{"charges": "0/-1", "above_valence_band_eV": 0.02, "below_conduction_band_eV": 2.76, "kind": "shallow acceptor"}], "formation_energy_with_fermi_level_at_valence_band_top_eV": {"0": 1.97, "-1": 1.98}, "formation_energy_with_fermi_level_in_mid_gap_eV": 0.59, "growth_for_these_energies": {"favours_the_defect": "most", "chemical_potentials_from_elements_at_0_K_eV": {"Mg": -2.65, "La": -4.96}, "in_equilibrium_with": ["elemental Te", "solid MgO from the Materials Project"]}}, "ground_state": {"method": "r²SCAN", "program": "our DFT code", "energy_above_hull_meV_per_atom": 0, "magnetic_order": "none"}, "notes_on_the_results": {"notes": ["Aligned by the mean electrostatic potential, HSE06's valence-band top lies 0.24 eV below r²SCAN's, and its conduction-band bottom 0.06 eV above r²SCAN's, whose gap is 2.47 eV with the supercell's settings. These values leave out spin–orbit coupling, which narrows the ground state's gap by 0.19 eV. Unless it is said below, a deep level stays put while those edges move, so its depth changes by that edge's shift.", "The level (0/−1) is shallow: no deeper state of its hole was found by a search that began in PBEsol, and a hydrogen-like model with a calculated band mass of 0.54 free-electron masses binds it by roughly 0.017 eV.", "At a charge of −1, it has 4 O at 2.06 Å, where La had 4 O at 2.39 Å, and lies 0.8 Å off the site.", "Much of the conduction-band bottom lies on La, whose 4f levels r²SCAN misplaces, so the defect's levels are less sure than usual.", "With the Fermi level at the valence-band top, the formation energy is 5.00 eV at a charge of +1. By these runs that charge is never stable, and in a larger cell the defect may not keep it.", "O₂ is taken as no richer than at 1000 K and 1 bar, and all else is at 0 K. With the Fermi level less than 0.79 eV below the conduction-band bottom its energy is below zero, so it would form until it had pushed the Fermi level back."]}, "run_times": {"this_property": ["Our DFT code, r²SCAN single point (5 atoms, 100 k-points): 5 s on 4 vCPUs (AMD EPYC).", "Our DFT code, HSE06 single point with band energies (5 atoms, 147 k-points, bands at 4 k-points): 54 s on 16 vCPUs (AMD EPYC).", "Our DFT code, r²SCAN single point with band energies (5 atoms, 147 k-points, bands at 4 k-points): 6 s on 4 vCPUs (AMD EPYC).", "Our DFT code, r²SCAN DFPT Γ-point phonons, permittivity and Born charges with their ground state (5 atoms, 147 k-points, further k-points of its own for the field's response): 46 s on 4 vCPUs (AMD EPYC).", "pydefect, finite-size charge corrections, 8 runs: 2 s each on 4 vCPUs, summing to 16 s.", "Its runs, timed or not, include those on the perfect crystal, and any on an element, but not those behind its hull of competing phases."]}}